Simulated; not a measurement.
{"material": "amorphous SiO₂/largely crystalline HfO₂ with an oxide layer of 50% Ba and 50% La", "family": "dipole layers between amorphous silica and largely crystalline hafnia", "design": {"dopant": "Ba", "codopant": "La", "share": 50}, "added_cations_1e14_per_cm2": {"Ba": 3.63, "La": 3.63}, "method": "Learned potentials made this structure. NEP89 quenched the two films, and PET-MAD relaxed them, and then, with every mass set to 25 u, melted the middle of the stack at 5000 K, held it at 3200 K for 4.5 ps, cooled it to 1400 K in 9 ps and then to 100 K, and relaxed it. r²SCAN at 500 eV (PAW, Γ point, dipole correction) then relaxed it for up to 12 steps, towards 0.12 eV/Å. Atoms tagged 0 stayed where the potentials put them, and those tagged 2 moved as one body. The undoped stacks' and crystalline oxides' values were calculated beforehand in the DFT code, with the same PAW files. A threshold shift is the vacuum step of a blank, which is the same stack with a layer of HfO₂, less this stack's.", "check_against_measurements": "This method missed its check: for six elements, differences between mean shifts were 0.32 V off, where 0.25 was allowed and predicting no change gives 0.44. That supports a large change's direction, and not its size. The other quantities are unchecked. No measured shift was compared for Ba.", "limits": "There is no silicon channel, gate metal or fixed charge, and the layer was put at the interface by hand. The potentials have no explicit long-range electrostatics. PET-MAD's energies favour large dipoles more than r²SCAN's do, so it probably exaggerates differences between layers. The slab's free faces can set its gap. The melt's height is fixed by an assumed volume for each oxide, which the added thickness mostly repeats.", "note": "This is one small glass. Its step scatters from glass to glass by 0.6 to 1.2 V, depending on the layer, so only the mean of many is a prediction. A state's shares are as the DFT code divides it among the atoms, and another division would give other shares.", "zero_of_the_shifts": "The blank only adds HfO₂ to HfO₂, which should shift nothing, yet its vacuum step lies 0.26 ± 0.05 V from that of the stack with no layer, for an unknown cause. So the zero of these shifts is unsure by about that much, and those from the blank were mostly more negative than the measured ones.", "threshold_shift_of_all_cells_V": {"mean": -1.017, "standard_error": 0.071, "cells": 128, "mean_from_the_stack_with_no_layer": -0.752}, "r2SCAN": {"vacuum_step_hafnia_less_silica_eV": -0.65, "slab_gap_eV": 4.218, "highest_filled_state_shares": {"Si": 0.0, "O": 0.95, "Hf": 0.05, "La": 0.0, "Ba": 0.0}, "lowest_empty_state_shares": {"Si": 0.02, "O": 0.51, "Hf": 0.3, "La": 0.16, "Ba": 0.02}, "threshold_shift_V": -0.955, "largest_force_left_eV_per_angstrom": 0.176, "dopants": {"Ba": {"effective_coordination_number": 6.83, "oxygen_bond_angstrom": 2.721, "share_of_its_oxygens_on_Si": 0.45, "share_of_its_oxygens_on_Hf": 0.62}, "La": {"effective_coordination_number": 5.01, "oxygen_bond_angstrom": 2.411, "share_of_its_oxygens_on_Si": 0.75, "share_of_its_oxygens_on_Hf": 0.25}}, "Si_O_Si_bridges": 41, "oxygens_on_one_Si": 15, "O_O_bonds": 0}, "structure_from_the_learned_potentials": {"cell_angstrom": [10.5, 10.5, 30.0], "elements": "Si Si O O Si O O Si O Si Si Si O O O O Si Si O O O O Si O O O O O Si O Si O O O O O Si O Si O Si O O O O O O O O O Si O Si Si Si Si O Si O O O O O Si Si O O O O O O Si O Hf O Hf O O O O O O O O O Hf O Hf Hf O O O O O O Hf Hf O Hf Hf O O O O O O Hf Hf O Hf Hf Hf O O Hf O Hf O O Hf O Hf O O Hf Hf O Hf O O O O O O Hf O O O O Hf O Hf O O La O O O O Ba O O Ba O O Ba O Ba La La La O", "tags": "011000010001101000101101010110100101011010111000000101110001111011010101222121111121211212211212111121122221112122212222222212112221112211221111111111111111111111", "positions_angstrom": [[4.136, 7.156, 6.559], [0.715, 8.677, 15.174], [6.682, 5.164, 10.916], [8.192, 3.64, 8.877], [0.783, 10.255, 6.211], [3.46, 0.611, 9.243], [5.888, 6.121, 8.778], [5.357, 5.866, 11.515], [10.328, 5.417, 8.156], [1.398, 2.364, 6.705], [1.23, 7.497, 6.13], [5.979, 5.848, 14.532], [7.794, 7.617, 11.793], [1.045, 3.868, 6.281], [3.052, 2.636, 10.584], [9.166, 0.664, 9.076], [3.33, 0.616, 7.636], [4.938, 7.411, 9.174], [5.498, 6.383, 13.046], [4.761, 0.127, 7.096], [5.363, 1.982, 15.309], [6.268, 0.077, 16.997], [5.347, 4.935, 7.756], [2.955, 0.368, 11.988], [4.253, 4.158, 8.665], [1.458, 7.237, 15.37], [7.31, 9.97, 7.312], [1.333, 6.422, 10.142], [9.032, 6.869, 11.159], [4.71, 5.647, 6.44], [7.243, 3.742, 10.276], [0.608, 2.029, 8.086], [0.932, 1.259, 5.576], [1.059, 0.733, 10.348], [3.703, 7.352, 8.118], [5.822, 2.877, 10.187], [5.804, 9.42, 7.38], [3.801, 10.38, 15.887], [9.731, 3.801, 11.735], [8.168, 1.87, 6.93], [10.458, 1.612, 9.503], [9.794, 10.191, 6.807], [1.135, 9.368, 13.801], [9.642, 8.585, 15.515], [2.251, 6.54, 12.847], [0.265, 6.257, 5.687], [1.03, 7.616, 7.76], [5.348, 8.243, 6.312], [2.071, 10.156, 7.229], [5.714, 8.797, 8.884], [7.937, 3.423, 7.304], [6.029, 10.084, 14.398], [8.584, 0.428, 7.554], [2.678, 1.037, 10.582], [4.312, 3.552, 10.175], [1.134, 6.233, 11.75], [6.418, 3.913, 7.127], [10.377, 4.962, 6.594], [2.784, 7.264, 5.702], [4.746, 7.222, 10.774], [10.332, 7.19, 12.147], [8.079, 3.05, 11.46], [1.704, 1.379, 15.202], [0.256, 6.779, 8.925], [5.374, 0.398, 15.673], [9.138, 5.227, 11.073], [2.973, 2.084, 7.006], [9.458, 7.414, 9.654], [0.846, 8.879, 5.36], [10.361, 2.872, 10.512], [8.918, 4.305, 6.349], [2.293, 0.41, 16.333], [3.599, 0.307, 24.576], [10.218, 7.304, 23.113], [6.085, 2.055, 22.812], [8.564, 5.496, 20.478], [6.082, 5.554, 22.82], [6.853, 5.818, 19.659], [7.524, 0.366, 20.743], [7.573, 3.653, 20.722], [2.157, 4.315, 15.571], [1.325, 9.571, 16.441], [0.833, 9.053, 22.82], [4.69, 5.66, 15.451], [0.831, 5.555, 22.826], [1.124, 5.452, 14.492], [9.53, 5.081, 18.703], [2.306, 2.055, 24.204], [6.126, 0.225, 19.13], [8.847, 3.803, 24.581], [8.808, 2.06, 22.617], [7.254, 8.978, 19.108], [10.088, 0.32, 20.981], [3.561, 2.062, 22.62], [4.888, 0.293, 20.959], [10.218, 3.805, 23.11], [3.709, 2.017, 20.524], [1.816, 8.855, 19.452], [6.219, 3.804, 19.187], [8.69, 1.983, 20.435], [6.083, 9.054, 22.817], [9.841, 9.594, 18.766], [10.078, 3.865, 20.989], [3.559, 9.053, 22.624], [3.596, 3.804, 24.579], [8.805, 5.554, 22.624], [2.304, 5.553, 24.209], [3.5, 9.14, 20.427], [8.481, 2.684, 15.629], [8.727, 9.21, 20.416], [2.304, 9.053, 24.208], [0.96, 0.206, 19.311], [8.847, 0.307, 24.571], [8.846, 7.304, 24.583], [7.554, 9.053, 24.205], [9.495, 7.317, 20.789], [10.222, 0.305, 23.104], [6.406, 3.803, 24.63], [3.556, 5.554, 22.623], [7.555, 2.055, 24.201], [3.596, 7.304, 24.578], [4.971, 0.305, 23.106], [6.408, 0.306, 24.63], [1.156, 3.803, 24.636], [0.592, 3.931, 19.329], [7.553, 5.553, 24.208], [2.322, 3.396, 20.22], [8.157, 4.525, 15.929], [1.158, 0.306, 24.631], [1.156, 7.306, 24.64], [6.405, 7.305, 24.633], [10.297, 2.051, 18.98], [2.37, 0.514, 20.676], [4.576, 9.414, 18.826], [4.968, 3.804, 23.105], [8.808, 9.051, 22.622], [4.808, 3.813, 20.972], [4.207, 7.227, 20.763], [0.834, 2.056, 22.817], [4.968, 7.302, 23.107], [1.722, 5.663, 19.375], [3.454, 5.366, 20.325], [6.714, 4.399, 17.312], [4.413, 4.941, 18.633], [7.455, 2.083, 13.634], [7.036, 6.855, 15.243], [6.871, 4.474, 14.339], [9.744, 3.022, 13.176], [2.169, 1.041, 17.824], [8.914, 0.527, 16.797], [9.884, 5.391, 15.426], [0.71, 4.714, 12.28], [3.632, 8.749, 13.276], [7.444, 1.974, 18.8], [4.883, 2.116, 18.881], [5.756, 7.274, 17.806], [8.916, 0.32, 13.671], [0.354, 7.292, 17.966], [0.657, 1.077, 13.195], [4.126, 3.679, 16.468], [7.997, 8.671, 13.848], [4.224, 4.723, 11.308]]}, "structure_after_r2SCAN": {"cell_angstrom": [10.5, 10.5, 30.0], "elements": "Si Si O O Si O O Si O Si Si Si O O O O Si Si O O O O Si O O O O O Si O Si O O O O O Si O Si O Si O O O O O O O O O Si O Si Si Si Si O Si O O O O O Si Si O O O O O O Si O Hf O Hf O O O O O O O O O Hf O Hf Hf O O O O O O Hf Hf O Hf Hf O O O O O O Hf Hf O Hf Hf Hf O O Hf O Hf O O Hf O Hf O O Hf Hf O Hf O O O O O O Hf O O O O Hf O Hf O O La O O O O Ba O O Ba O O Ba O Ba La La La O", "tags": "011000010001101000101101010110100101011010111000000101110001111011010101222121111121211212211212111121122221112122212222222212112221112211221111111111111111111111", "positions_angstrom": [[4.136, 7.156, 6.559], [1.226, 8.477, 15.312], [6.769, 5.127, 10.85], [8.192, 3.64, 8.877], [0.783, 10.255, 6.211], [3.46, 0.611, 9.243], [5.888, 6.121, 8.778], [5.466, 5.811, 11.503], [10.328, 5.417, 8.156], [1.398, 2.364, 6.705], [1.23, 7.497, 6.13], [6.321, 5.49, 14.432], [7.845, 7.548, 11.826], [1.045, 3.868, 6.281], [3.075, 2.65, 10.571], [9.166, 0.664, 9.076], [3.33, 0.616, 7.636], [4.938, 7.411, 9.174], [5.696, 6.186, 13.059], [4.761, 0.127, 7.096], [5.837, 1.508, 15.26], [6.782, -0.562, 16.799], [5.347, 4.935, 7.756], [2.995, 0.424, 12.002], [4.253, 4.158, 8.665], [1.973, 7.029, 15.397], [7.31, 9.97, 7.312], [1.365, 6.444, 10.095], [9.075, 6.832, 11.154], [4.71, 5.647, 6.44], [7.288, 3.68, 10.282], [0.608, 2.029, 8.086], [0.932, 1.259, 5.576], [1.062, 0.76, 10.365], [3.703, 7.352, 8.118], [5.856, 2.838, 10.178], [5.804, 9.42, 7.38], [4.251, 9.959, 15.899], [9.866, 3.752, 11.655], [8.168, 1.87, 6.93], [10.47, 1.615, 9.496], [9.794, 10.191, 6.807], [1.671, 9.349, 14.049], [10.149, 8.282, 15.518], [2.374, 6.595, 12.715], [0.265, 6.257, 5.687], [1.03, 7.616, 7.76], [5.348, 8.243, 6.312], [2.071, 10.156, 7.229], [5.714, 8.797, 8.884], [7.937, 3.423, 7.304], [6.346, 9.675, 14.208], [8.584, 0.428, 7.554], [2.674, 1.063, 10.582], [4.352, 3.537, 10.167], [1.196, 6.271, 11.698], [6.418, 3.913, 7.127], [10.377, 4.962, 6.594], [2.784, 7.264, 5.702], [4.838, 7.194, 10.793], [10.39, 7.217, 12.117], [8.183, 2.991, 11.424], [2.386, 1.298, 15.597], [0.256, 6.779, 8.925], [5.826, -0.087, 15.584], [9.215, 5.204, 11.112], [2.973, 2.084, 7.006], [9.455, 7.399, 9.65], [0.846, 8.879, 5.36], [10.427, 2.994, 10.317], [8.918, 4.305, 6.349], [2.881, 0.103, 16.55], [4.036, -0.472, 24.322], [10.656, 6.525, 22.859], [6.522, 1.276, 22.559], [8.982, 4.723, 20.255], [6.52, 4.775, 22.566], [7.252, 5.07, 19.514], [7.944, -0.357, 20.516], [7.983, 2.889, 20.515], [2.59, 3.964, 14.91], [1.73, 9.399, 16.648], [1.271, 8.274, 22.566], [5.097, 5.264, 15.43], [1.268, 4.776, 22.572], [1.48, 5.342, 14.319], [9.958, 4.298, 18.488], [2.743, 1.276, 23.951], [6.538, -0.5, 18.946], [9.284, 3.024, 24.327], [9.245, 1.281, 22.363], [7.577, 8.188, 18.983], [10.508, -0.454, 20.742], [3.998, 1.283, 22.367], [5.281, -0.448, 20.717], [10.656, 3.026, 22.856], [4.013, 1.211, 20.197], [2.219, 8.057, 19.219], [6.648, 3.042, 18.966], [9.128, 1.244, 20.22], [6.521, 8.275, 22.563], [10.176, 8.861, 18.554], [10.49, 3.088, 20.74], [3.996, 8.274, 22.37], [4.034, 3.025, 24.325], [9.242, 4.775, 22.37], [2.742, 4.774, 23.955], [3.902, 8.374, 20.198], [8.968, 2.374, 15.403], [9.1, 8.439, 20.192], [2.742, 8.274, 23.954], [1.358, -0.613, 19.131], [9.284, -0.472, 24.317], [9.283, 6.525, 24.329], [7.991, 8.274, 23.951], [9.93, 6.548, 20.531], [10.659, -0.474, 22.85], [6.843, 3.024, 24.376], [3.993, 4.775, 22.369], [7.993, 1.276, 23.947], [4.033, 6.525, 24.324], [5.409, -0.474, 22.852], [6.846, -0.473, 24.377], [1.593, 3.024, 24.383], [1.038, 3.144, 19.092], [7.991, 4.774, 23.954], [2.676, 2.714, 20.21], [8.544, 4.194, 15.756], [1.596, -0.474, 24.377], [1.593, 6.528, 24.386], [6.843, 6.526, 24.379], [10.748, 1.274, 18.731], [2.729, -0.333, 20.565], [4.946, 8.738, 18.586], [5.405, 3.025, 22.851], [9.245, 8.272, 22.368], [5.207, 3.02, 20.701], [4.584, 6.444, 20.453], [1.271, 1.277, 22.563], [5.406, 6.523, 22.853], [2.217, 4.81, 18.905], [3.855, 4.552, 20.077], [7.208, 3.832, 17.149], [4.826, 4.122, 18.38], [7.8, 1.731, 13.52], [7.477, 6.388, 15.145], [7.168, 4.099, 14.162], [10.03, 2.799, 12.971], [2.877, 0.592, 18.109], [9.351, 0.198, 16.687], [10.317, 5.114, 15.378], [0.81, 4.743, 12.236], [3.977, 8.699, 13.105], [7.908, 1.268, 18.577], [5.375, 1.345, 18.689], [6.066, 6.532, 17.739], [9.353, 0.062, 13.752], [0.654, 6.551, 17.799], [1.067, 1.07, 13.556], [4.389, 3.208, 16.158], [8.413, 8.379, 13.923], [4.306, 4.699, 11.304]]}, "run_times": ["melt and quench of 2 cells with the learned potential PET-MAD, 64 runs (162 atoms): 1,986 to 5,332 s each on 4 vCPUs (AMD EPYC, Intel Xeon).", "r²SCAN relaxation, 128 runs (162 atoms): 138 to 1,000 s each on 16 vCPUs (AMD EPYC, Intel Xeon).", "HSE06 single point, 4 runs (162 atoms): 457 to 751 s each on 16 vCPUs (AMD EPYC)."]}